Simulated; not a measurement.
{"formula": "SrCo2Ge2", "space_group": "I4/mmm", "property": "dilute substitutional solute", "of": {"solute": "Ga"}, "method": {"name": "r²SCAN supercell, relaxed in a fixed cell and corrected for its strain", "program": "dft", "known_error": "In pure non-magnetic metals, plain r²SCAN missed 22 measured heats of solution by 0.13 eV on average and up to 0.5, 32 changes of volume by 0.6 Å³ and up to 3.8, with transition metals' the worst, and 18 bindings with a vacancy by 0.07 eV and up to 0.2, and all three heats at saturation were 0.3 to 0.7 eV too high; no compound was checked; no magnet was checked in this functional."}, "notes": ["One atom of Ga took the place of one of Ge or Co or Sr in an antiferromagnetic supercell of 60 atoms that repeats every 10.7 Å, and the atoms were relaxed in the fixed cell. Each of three unlike sites was calculated.", "The remaining notes are on the crystal's structure and ground state.", "r²SCAN can give a metal moments that are too large, or that the real one lacks, and can choose the wrong order."], "caution": "Some of these results are doubtful; see the notes after them.", "values": {"replaces": "Ge", "heat_of_solution_from_its_element_eV": 0.11, "chemical_potential_of_the_replaced_atom_for_that_heat_from_its_element_eV": -0.37, "replaces_at_saturation": "Co", "heat_of_solution_at_saturation_eV": 0.54, "change_of_volume_Å3_per_solute_atom": 0.4}, "structure": {"cell": {"a": 4.095, "c": 10.686}, "sites": [["Sr", "2a", 0, 0, 0], ["Co", "4d", 0, 0.5, 0.25], ["Ge", "4e", 0, 0, 0.3599]], "relaxed_in": "r²SCAN", "starting_structure": "a calculated one from the Materials Project"}, "ground_state": {"method": "r²SCAN", "program": "dft", "energy_above_hull_meV_per_atom": 0, "magnetic_order": "antiferromagnetic"}, "notes_on_the_results": {"notes": ["Its heat of solution on Ge is 0.11 eV, counted from α-Ga (space group Cmce). That is for the growth of the host that favours the solute most, with a chemical potential, counted from the element at 0 K, of −0.37 eV for Ge, in equilibrium with elemental Co and solid SrGe from the Materials Project. The heat would be 0.19 eV on Co and 1.81 eV on Sr, in the growth that favours each. So those differences needn't be site preferences. The Ga prefers the site of Ge to that of Co by 0.12 eV where the host is grown poorest in Ge, the site of Co to that of Ge by 0.13 eV where it is poorest in Co, and the site of Co to that of Ge by 0.03 eV where it is poorest in Sr. At saturation the heat on Co is 0.54 eV, with chemical potentials, counted from the elements at 0 K, of −0.34 eV for Ga and −0.04 eV for Co, in equilibrium with solid CoGe (structure by analogy) and solid SrGaGe from the Materials Project. That heat depends on how stable solid CoGe really is, for which only a predicted structure was used. The higher the heat at saturation, the less dissolves.", "With the Ga on Ge, relaxing moves the nearest atoms: 4 Co by 0.03 Å outwards. The Ga stays on the site, and as nearest neighbours has 4 Co at 2.39 Å. By the cell's stress and the host's bulk modulus, each atom of Ga would swell the crystal by 0.4 Å³, or 2% of a mean atom's volume. The Ga has next to no moment.", "On Co the Ga would change the volume by +6.7 Å³, and has 4 Ge at 2.51 Å and 4 Co at 2.88 Å. On Sr it would change the volume by −8.7 Å³, ends 1.19 Å off the site, and has 4 Co at 2.49 Å and 5 Ge at 2.81 to 2.94 Å.", "No site between the atoms was calculated. Each cell was relaxed again after the Ga had been pushed 0.3 Å off its place, so that no symmetry could hold it. That lowered the cell's energy by 0.33 eV for the lone Ga on Sr, and the results above are for that form. A lower form may still have been missed. Zero-point motion and the entropy of vibrations are left out.", "The remaining notes are on the crystal's structure and ground state.", "In its magnetic order, a distortion strains the crystal by up to 0.3%, which is averaged out in the structure that is given."]}, "run_times": {"this_property": ["Choice of a supercell: 3 s on 16 vCPUs (AMD EPYC).", "r²SCAN single point, 7 runs (spin-polarised): from 34 s (10 atoms, 864 k-points) to 18 min (60 atoms, 144 k-points) on 16 vCPUs (AMD EPYC), summing to 43 min.", "r²SCAN relaxation in a fixed cell, 10 runs (60 atoms, 16 k-points, spin-polarised): from 75 s (4 steps) to 5.3 min (9 steps) on 16 vCPUs (AMD EPYC), summing to 25 min.", "Together these used 18 vCPU-hours.", "Its runs, timed or not, include those on the perfect crystal, but not any shared ones behind its elements' energies and its competing phases."]}}